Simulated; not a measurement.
{"formula": "YAlSi2", "space_group": "P-3m1", "property": "surface energy and work function", "of": {"face": "(1 0 -1 1)", "termination": "Si, with Al at 0.30 Å beneath it as cut"}, "method": {"name": "r²SCAN on a slab", "program": "dft", "known_error": "In our r²SCAN tests, work functions were 0.2 eV too low on average and up to 0.7 (37 faces of 16 crystals), and five elements' mean surface energies within 21% of measurement; compounds' are untested."}, "notes": ["The surface stress is rough: in our test on one face of a metal, it went from 0.8 to 1.9 N/m with the mesh and the thickness.", "The cut breaks 12.9 Y–Si (3.00 to 3.09 Å), 8.6 Y–Al (3.47 Å), 4.3 Al–Si (2.48 Å) and 4.3 Si–Si (2.38 Å) bonds per nm², besides 2.2 Al–Al (3.01 Å) contacts, for the two new faces together.", "The slab is bare and stoichiometric. A learned potential (PET-OMat) chose its cut and starting positions, from which r²SCAN relaxed it. A reconstruction may have been missed, and no other thickness was tried."], "values": {"surface_energy_J_per_m2": 0.86, "work_function_eV": 3.9, "tensile_surface_stress_averaged_over_directions_N_per_m": 0.3, "outer_atoms_move_out_from_slab_middle_A": {"Si": -0.19}}, "structure": {"cell": {"a": 4.117, "c": 10.719}, "sites": [["Y", "2c", 0, 0, 0.1772], ["Al", "2d", "1/3", "2/3", 0.4136], ["Si", "2d", "1/3", "2/3", 0.0071], ["Si", "2d", "1/3", "2/3", 0.6511]], "relaxed_in": "r²SCAN", "starting_structure": "a calculated one from the Alexandria database", "slab": {"atoms": 32, "thickness_A": 13.5, "surface_cell": {"a": 4.12, "b": 11.48, "gamma": 79.7}}}, "ground_state": {"method": "r²SCAN", "program": "dft", "energy_above_hull_meV_per_atom": 13, "magnetic_order": "none"}, "run_times": {"this_property": ["The learned potential PET-OMat, first guess at the structure, which DFT may not use (8 atoms): 7 s on 4 vCPUs (AMD EPYC).", "The learned potential PET-OMat, screening and relaxations of candidate slabs, 3 runs (at most 112 atoms): from 25 s (1 face) to 3.4 min (13 faces) on 16 vCPUs (AMD EPYC), summing to 4.8 min.", "r²SCAN relaxation in a fixed cell, 2 runs (32 atoms, cell with vacuum): 39 s (27 k-points, 6 steps) and 55 s (36 k-points, 5 steps) on 16 vCPUs (Intel Xeon).", "r²SCAN relaxation in a fixed cell (8 atoms, 81 k-points, cell with vacuum, 4 steps): 10 s on 4 vCPUs (Intel Xeon).", "r²SCAN single point, 5 runs: from 9 s (8 atoms, 1,372 k-points) to 56 s (32 atoms, 70 k-points, cell with vacuum) on 16 vCPUs, summing to 2.8 min.", "r²SCAN single point (8 atoms, 196 k-points, cell with vacuum): 10 s on 4 vCPUs (Intel Xeon).", "Together these used 2.5 vCPU-hours.", "These runs were for 3 cuts of its faces together."]}}